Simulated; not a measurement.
{"formula": "C12H18Cl3NO2Si2Ti", "space_group": "P-1", "property": "electric field gradients and quadrupole couplings", "method": {"name": "r²SCAN+rVV10", "program": "dft", "known_error": "In our tests on 74 crystals, 83 quadrupole couplings of various elements lay typically 10% from the measured ones, and within 25% four times in five, though small ones can be far off."}, "notes": ["The gradients are for atoms at rest. Vzz is the tensor's principal value of largest size. A coupling is the size of eQVzz/h, for the isotope's tabulated quadrupole moment Q (Stone, IAEA, INDC(NDS)-0833, 2021). A site's number counts its element's sites in the structure's order.", "Our tests had no ²H, and no ¹⁴N in a molecule. Where water or a CH₃, NH₃ or NH₄ group turns, a measured coupling is an average, and can be far smaller.", "The remaining notes are on the crystal's structure and ground state.", "In a crystal of molecules, the gap in r²SCAN+rVV10 was typically 35 to 45% narrower than by G₀W₀ in our tests."], "caution": "Some of these results are doubtful; see the notes after them.", "structure": {"cell": {"a": 6.595, "b": 9.376, "c": 14.85, "alpha": 98.07, "beta": 90.27, "gamma": 97.13}, "sites": [["N", "2i", 0.1766, 0.2176, 0.2725], ["H", "2i", 0.0247, 0.3625, 0.4902], ["H", "2i", 0.0429, 0.3948, 0.9364], ["H", "2i", 0.1749, 0.7833, 0.5216], ["H", "2i", 0.1076, 0.0202, 0.94], ["H", "2i", 0.1549, 0.0728, 0.8319], ["H", "2i", 0.1674, 0.8111, 0.3584], ["H", "2i", 0.1722, 0.3824, 0.6864], ["H", "2i", 0.1466, 0.6655, 0.6046], ["H", "2i", 0.21, 0.9007, 0.8545], ["H", "2i", 0.2724, 0.8716, 0.1961], ["H", "2i", 0.2983, 0.0783, 0.4996], ["H", "2i", 0.3807, 0.9254, 0.0958], ["H", "2i", 0.437, 0.0669, 0.3974], ["H", "2i", 0.4289, 0.2369, 0.4647], ["H", "2i", 0.4777, 0.2137, 0.7021], ["H", "2i", 0.4533, 0.3847, 0.9151], ["H", "2i", 0.4842, 0.0091, 0.203], ["H", "2i", 0.4377, 0.7625, 0.9511], ["Ti", "2i", 0.3353, 0.3885, 0.2573], ["Si", "2i", 0.1048, 0.157, 0.3776], ["Si", "2i", 0.1606, 0.1013, 0.1676], ["C", "2i", 0.0154, 0.8363, 0.3458], ["C", "2i", 0.0413, 0.0273, 0.6496], ["C", "2i", 0.0628, 0.7199, 0.5589], ["C", "2i", 0.1032, 0.9808, 0.8671], ["C", "2i", 0.1616, 0.2656, 0.6774], ["C", "2i", 0.1519, 0.3482, 0.9741], ["C", "2i", 0.2392, 0.2286, 0.0834], ["C", "2i", 0.317, 0.1855, 0.6857], ["C", "2i", 0.3423, 0.9648, 0.1657], ["C", "2i", 0.3394, 0.1325, 0.4405], ["C", "2i", 0.3558, 0.3407, 0.9652], ["C", "2i", 0.4116, 0.2637, 0.0349], ["O", "2i", 0.0775, 0.2807, 0.0435], ["O", "2i", 0.2488, 0.0415, 0.6691], ["Cl", "2i", 0.2083, 0.5547, 0.1857], ["Cl", "2i", 0.3417, 0.6506, 0.7691], ["Cl", "2i", 0.3631, 0.5117, 0.3962]], "relaxed_in": "r²SCAN+rVV10", "starting_structure": "a measured one from the Crystallography Open Database"}, "values": {"sites": {"N": {"Vzz_1e21_V_per_m2": 1.73, "asymmetry": 0.58, "isotope": "14N", "quadrupole_coupling_size_MHz": 0.855, "highest_NQR_line_MHz": 0.764}, "H1": {"Vzz_1e21_V_per_m2": 2.88, "asymmetry": 0.02, "isotope": "2H", "quadrupole_coupling_size_MHz": 0.199, "highest_NQR_line_MHz": 0.15}, "H2": {"Vzz_1e21_V_per_m2": 2.88, "asymmetry": 0.09, "isotope": "2H", "quadrupole_coupling_size_MHz": 0.199, "highest_NQR_line_MHz": 0.154}, "H3": {"Vzz_1e21_V_per_m2": 2.87, "asymmetry": 0.02, "isotope": "2H", "quadrupole_coupling_size_MHz": 0.199, "highest_NQR_line_MHz": 0.15}, "H4": {"Vzz_1e21_V_per_m2": 2.86, "asymmetry": 0.02, "isotope": "2H", "quadrupole_coupling_size_MHz": 0.198, "highest_NQR_line_MHz": 0.149}, "H5": {"Vzz_1e21_V_per_m2": 2.87, "asymmetry": 0.02, "isotope": "2H", "quadrupole_coupling_size_MHz": 0.198, "highest_NQR_line_MHz": 0.15}, "H6": {"Vzz_1e21_V_per_m2": 3.0, "asymmetry": 0.04, "isotope": "2H", "quadrupole_coupling_size_MHz": 0.207, "highest_NQR_line_MHz": 0.158}, "H7": {"Vzz_1e21_V_per_m2": 2.98, "asymmetry": 0.06, "isotope": "2H", "quadrupole_coupling_size_MHz": 0.206, "highest_NQR_line_MHz": 0.157}, "H8": {"Vzz_1e21_V_per_m2": 2.85, "asymmetry": 0.02, "isotope": "2H", "quadrupole_coupling_size_MHz": 0.197, "highest_NQR_line_MHz": 0.149}, "H9": {"Vzz_1e21_V_per_m2": 2.87, "asymmetry": 0.02, "isotope": "2H", "quadrupole_coupling_size_MHz": 0.198, "highest_NQR_line_MHz": 0.15}, "H10": {"Vzz_1e21_V_per_m2": 2.84, "asymmetry": 0.03, "isotope": "2H", "quadrupole_coupling_size_MHz": 0.196, "highest_NQR_line_MHz": 0.148}, "H11": {"Vzz_1e21_V_per_m2": 2.85, "asymmetry": 0.02, "isotope": "2H", "quadrupole_coupling_size_MHz": 0.197, "highest_NQR_line_MHz": 0.149}, "H12": {"Vzz_1e21_V_per_m2": 2.87, "asymmetry": 0.02, "isotope": "2H", "quadrupole_coupling_size_MHz": 0.198, "highest_NQR_line_MHz": 0.15}, "H13": {"Vzz_1e21_V_per_m2": 2.83, "asymmetry": 0.02, "isotope": "2H", "quadrupole_coupling_size_MHz": 0.196, "highest_NQR_line_MHz": 0.148}, "H14": {"Vzz_1e21_V_per_m2": 2.85, "asymmetry": 0.02, "isotope": "2H", "quadrupole_coupling_size_MHz": 0.197, "highest_NQR_line_MHz": 0.149}, "H15": {"Vzz_1e21_V_per_m2": 2.96, "asymmetry": 0.11, "isotope": "2H", "quadrupole_coupling_size_MHz": 0.205, "highest_NQR_line_MHz": 0.159}, "H16": {"Vzz_1e21_V_per_m2": 2.96, "asymmetry": 0.06, "isotope": "2H", "quadrupole_coupling_size_MHz": 0.205, "highest_NQR_line_MHz": 0.156}, "H17": {"Vzz_1e21_V_per_m2": 2.84, "asymmetry": 0.03, "isotope": "2H", "quadrupole_coupling_size_MHz": 0.196, "highest_NQR_line_MHz": 0.149}, "H18": {"Vzz_1e21_V_per_m2": 2.96, "asymmetry": 0.04, "isotope": "2H", "quadrupole_coupling_size_MHz": 0.204, "highest_NQR_line_MHz": 0.155}, "Ti": {"Vzz_1e21_V_per_m2": 5.67, "asymmetry": 0.92, "isotope": "49Ti", "quadrupole_coupling_size_MHz": 33.8, "highest_NQR_line_MHz": 6.59}, "Si1": {"Vzz_1e21_V_per_m2": 4.56, "asymmetry": 0.84}, "Si2": {"Vzz_1e21_V_per_m2": -4.25, "asymmetry": 0.81}, "C1": {"Vzz_1e21_V_per_m2": 2.23, "asymmetry": 0.32}, "C2": {"Vzz_1e21_V_per_m2": -3.98, "asymmetry": 0.85}, "C3": {"Vzz_1e21_V_per_m2": -0.62, "asymmetry": 0.2}, "C4": {"Vzz_1e21_V_per_m2": -0.68, "asymmetry": 0.37}, "C5": {"Vzz_1e21_V_per_m2": 1.96, "asymmetry": 0.35}, "C6": {"Vzz_1e21_V_per_m2": -3.64, "asymmetry": 0.42}, "C7": {"Vzz_1e21_V_per_m2": -3.83, "asymmetry": 0.95}, "C8": {"Vzz_1e21_V_per_m2": -3.25, "asymmetry": 0.79}, "C9": {"Vzz_1e21_V_per_m2": -0.78, "asymmetry": 0.3}, "C10": {"Vzz_1e21_V_per_m2": -0.77, "asymmetry": 0.09}, "C11": {"Vzz_1e21_V_per_m2": 1.94, "asymmetry": 0.38}, "C12": {"Vzz_1e21_V_per_m2": 2.82, "asymmetry": 0.16}, "O1": {"Vzz_1e21_V_per_m2": 13.6, "asymmetry": 0.04, "isotope": "17O", "quadrupole_coupling_size_MHz": 8.39, "highest_NQR_line_MHz": 2.52}, "O2": {"Vzz_1e21_V_per_m2": 13.6, "asymmetry": 0.04, "isotope": "17O", "quadrupole_coupling_size_MHz": 8.4, "highest_NQR_line_MHz": 2.52}, "Cl1": {"Vzz_1e21_V_per_m2": 7.07, "asymmetry": 0.39, "Vzz_axis": "towards a neighbouring Ti", "isotope": "35Cl", "quadrupole_coupling_size_MHz": 14.0, "highest_NQR_line_MHz": 7.16}, "Cl2": {"Vzz_1e21_V_per_m2": 7.05, "asymmetry": 0.15, "Vzz_axis": "towards a neighbouring Ti", "isotope": "35Cl", "quadrupole_coupling_size_MHz": 13.9, "highest_NQR_line_MHz": 6.99}, "Cl3": {"Vzz_1e21_V_per_m2": 6.13, "asymmetry": 0.12, "Vzz_axis": "towards a neighbouring Ti", "isotope": "35Cl", "quadrupole_coupling_size_MHz": 12.1, "highest_NQR_line_MHz": 6.07}}}, "ground_state": {"method": "r²SCAN+rVV10", "program": "dft", "energy_above_hull_meV_per_atom": 261, "magnetic_order": "none"}, "notes_on_the_results": {"notes": ["By Löwdin's projections, Cl1's p orbital along the axis of Vzz holds 1.71 electrons, and the two across it 1.87 each on average; Cl2's p orbital along the axis of Vzz holds 1.70 electrons, and the two across it 1.86 each on average; Cl3's p orbital along the axis of Vzz holds 1.70 electrons, and the two across it 1.84 each on average. These counts move charge from anions to cations, so they compare only between sites with like neighbours, and to about 0.03 electron. In our tests an imbalance of under 0.2 electron followed the gradient poorly.", "Where the asymmetry is near 1, Vzz's sign and axis say little."]}, "run_times": {"this_property": ["r²SCAN+rVV10 single point with electric field gradients (78 atoms, 48 k-points): 48 s on 16 vCPUs (Intel Xeon).", "r²SCAN+rVV10 single point (78 atoms, 48 k-points): 86 s on 16 vCPUs (Intel Xeon).", "Together these used 36 vCPU-minutes."]}}